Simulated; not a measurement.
{"formula": "Cu7Si", "space_group": "Fm-3m", "property": "orbital make-up of the electronic states", "method": {"name": "r²SCAN, with Löwdin's projections of the states", "program": "our DFT code", "known_error": "In our tests on 61 crystals, our DFT code and VASP agreed within 0.05 eV on a centre and 1 point on a share nine times in ten, but another choice of orbitals often changes a share by 10 to 60% of itself, and typically moves a centre by 0.1 eV, or by 0.3 for an early metal's d and 0.7 for a metal's p."}, "notes": ["Our DFT code projects the states on free atoms' orbitals, made orthogonal by Löwdin's method, and our own script averages over energy, so counts and shares are approximate.", "A shell's centre is the mean energy of the middle 80% of its filled states, over all its element's atoms, and its marks are the means around their 10% and 90% points. Its count includes its share of the bonds, so a formally empty shell has one too.", "Energies are from the Fermi level, and states are counted down to −12 eV, or −17 for Si 3p. A shell may have gaps between its marks, so its centre is a mean and needn't be a level. Weight in a distant band can pull a mark far out, and the centre too.", "Densities of states are of both spins, and are converged to about 5%, except beside narrow peaks and in dips. Those at the Fermi level are averaged over about 0.1 eV, so beside a steep edge they take in its tail."], "caution": "Some of these results are doubtful; see the notes after them.", "values": {"filled_shells": {"Cu 3d": {"electrons_per_atom": 9.8, "centre_eV": -3.35, "lower_mark_eV": -4.9, "upper_mark_eV": -2.0}, "Si 3p": {"electrons_per_atom": 3.4, "centre_eV": -4.64, "lower_mark_eV": -7.6, "upper_mark_eV": -0.7}}, "states_at_the_fermi_level_per_eV_per_atom": 0.23, "mean_states_per_eV_per_atom_in_ranges_from_the_fermi_level": {"−1.5 to 0 eV": 0.36, "−0.3 to 0 eV": 0.27, "0 to 0.3 eV": 0.23, "0 to 1.5 eV": 0.25}, "shares_at_the_fermi_level_percent": {"Cu 3d": 30, "Si 3p": 22, "the rest": 48}, "states_at_the_fermi_level_per_eV_per_atom_of_its_element": {"Cu 3d": 0.078, "Si 3p": 0.4}}, "structure": {"cell": {"a": 7.167}, "sites": [["Cu", "4a", 0, 0, 0], ["Cu", "24d", 0, 0.25, 0.25], ["Si", "4b", 0.5, 0.5, 0.5]], "relaxed_in": "r²SCAN", "starting_structure": "a calculated one from the Alexandria database"}, "ground_state": {"method": "r²SCAN", "program": "our DFT code", "energy_above_hull_meV_per_atom": 12, "magnetic_order": "none"}, "notes_on_the_results": {"notes": ["Within 1.5 eV of the Fermi level the density of states, per eV and atom and averaged over about 0.1 eV, is highest (0.46) at −1.35 eV. Within 1.5 eV of the Fermi level it is lowest (0.22) at +0.10 eV.", "The rest of the states lies in shells that aren't named, such as most elements' outer s, or in no orbital, as between the atoms. At the Fermi level it is so large that the named shells are a poor description. Most metals' empty p shells aren't projected on, so their neighbours' counts and shares take in part of that weight."]}, "run_times": {"this_property": ["Our DFT code, r²SCAN single point with density of states (8 atoms, 9×9×9 k-mesh, 16×16×16 k-mesh for the density of states): 15 s on 4 vCPUs (AMD EPYC)."]}}